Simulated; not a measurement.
{"formula": "AsP2O7", "space_group": "P1", "property": "electronic permittivity and Born charges", "method": {"name": "HSE06 perturbation theory, with the ions held, on the structure from r²SCAN", "program": "dft", "known_error": "In our tests of HSE06 on 19 crystals without moments, the electronic permittivity was typically 2% from the measured one, and at worst 35% too low."}, "notes": ["The indices and the reflectance, at normal incidence, hold well below the gap and above the vibrations, and the polarisability is by Clausius and Mossotti's relation. A single permittivity is a mean over directions, and the single index and the reflectance follow from the mean electronic permittivity. The principal indices are listed lowest first, and the birefringence is their spread.", "Tensors have x along a and y in the plane of a and b, and a Born tensor is that of the atom at its site's listed position, with a row for each direction of the field. An element's sites are numbered in the structure's order.", "The structure's stability wasn't tested in HSE06.", "The remaining notes are on the crystal's structure and ground state.", "The gap in r²SCAN is typically 20 to 30% too narrow, by our tests."], "structure": {"cell": {"a": 4.667, "b": 6.899, "c": 8.145, "alpha": 88.26, "beta": 89.16, "gamma": 72.87}, "sites": [["As", "1a", 0, 0, 0], ["As", "1a", 0.4807, 0.5653, 0.5154], ["P", "1a", 0.0272, 0.3782, 0.7637], ["P", "1a", 0.4215, 0.1995, 0.1957], ["P", "1a", 0.6228, 0.7565, 0.8367], ["P", "1a", 0.8432, 0.8276, 0.3274], ["O", "1a", 0.07, 0.1634, 0.8404], ["O", "1a", 0.0776, 0.8184, 0.4505], ["O", "1a", 0.1449, 0.1231, 0.1585], ["O", "1a", 0.3116, 0.4317, 0.7615], ["O", "1a", 0.331, 0.4066, 0.2543], ["O", "1a", 0.3778, 0.8229, 0.9667], ["O", "1a", 0.5118, 0.7703, 0.6611], ["O", "1a", 0.6045, 0.0475, 0.3353], ["O", "1a", 0.6259, 0.1647, 0.039], ["O", "1a", 0.6716, 0.6709, 0.3477], ["O", "1a", 0.7931, 0.5304, 0.8862], ["O", "1a", 0.8488, 0.8806, 0.8382], ["O", "1a", 0.8751, 0.3953, 0.5975], ["O", "1a", 0.9499, 0.8081, 0.1441]], "relaxed_in": "r²SCAN", "starting_structure": "a guess, made by putting other elements into another crystal's structure, and relaxing or resizing it with learned potentials"}, "values": {"electronic_permittivity": 2.88, "refractive_index": 1.7, "principal_refractive_indices": [1.658, 1.705, 1.724], "birefringence": 0.066, "reflectance_below_the_gap": 0.067, "electronic_polarisability_Å3_per_formula_unit": 11.5, "electronic_permittivity_tensor": [[2.95, 0.03, 0.04], [0.03, 2.78, -0.06], [0.04, -0.06, 2.9]], "born_charges_e": [{"site": "As1", "mean": 5.12, "tensor": [[5.51, 0.2, 0.56], [0.29, 4.81, -0.26], [-0.86, 0.07, 5.04]]}, {"site": "As2", "mean": 4.34, "tensor": [[4.67, -0.2, -0.22], [-0.04, 3.5, -0.47], [0.65, -0.7, 4.85]]}, {"site": "P1", "mean": 3.9, "tensor": [[3.87, 0.19, 0.5], [-0.13, 4.29, -0.67], [-0.42, -1.02, 3.52]]}, {"site": "P2", "mean": 3.77, "tensor": [[4.08, -0.02, -0.16], [-0.2, 3.83, -0.01], [0.49, 0.59, 3.4]]}, {"site": "P3", "mean": 3.92, "tensor": [[4.11, -0.09, -0.29], [0.18, 3.72, 1.08], [0.65, 0.91, 3.92]]}, {"site": "P4", "mean": 3.96, "tensor": [[4.23, 0.29, 0.25], [-0.18, 3.58, -1.09], [-0.25, -1.08, 4.09]]}, {"site": "O1", "mean": -1.99, "tensor": [[-1.14, -0.35, 0.1], [-0.46, -2.99, 1.31], [0.45, 1.42, -1.83]]}, {"site": "O2", "mean": -1.75, "tensor": [[-2.3, 0.69, -0.92], [0.72, -1.39, 0.62], [-0.76, 0.61, -1.55]]}, {"site": "O3", "mean": -1.85, "tensor": [[-2.86, -0.8, -0.72], [-0.6, -1.26, -0.15], [-0.76, -0.46, -1.44]]}, {"site": "O4", "mean": -1.7, "tensor": [[-2.37, -0.57, 0.45], [-0.33, -1.16, 0.43], [0.63, 0.43, -1.57]]}, {"site": "O5", "mean": -1.52, "tensor": [[-1.07, -0.15, -0.22], [-0.13, -1.96, -0.72], [-0.26, -0.75, -1.53]]}, {"site": "O6", "mean": -1.84, "tensor": [[-2.32, 0.72, 0.8], [0.81, -1.51, -0.74], [0.72, -0.6, -1.69]]}, {"site": "O7", "mean": -1.81, "tensor": [[-1.21, -0.25, -0.56], [-0.45, -1.45, -1.06], [-0.85, -0.87, -2.78]]}, {"site": "O8", "mean": -1.78, "tensor": [[-1.43, 0.8, -0.34], [0.83, -2.46, 0.72], [-0.39, 0.82, -1.45]]}, {"site": "O9", "mean": -1.69, "tensor": [[-2.04, 0.46, 0.77], [0.48, -1.29, -0.25], [0.7, -0.31, -1.76]]}, {"site": "O10", "mean": -1.97, "tensor": [[-2.51, -1.23, 0.89], [-1.01, -1.58, 0.7], [1.27, 1.13, -1.8]]}, {"site": "O11", "mean": -1.66, "tensor": [[-1.31, 0.65, 0.13], [0.62, -2.45, -0.33], [0.21, -0.45, -1.22]]}, {"site": "O12", "mean": -1.82, "tensor": [[-2.33, -0.82, -0.37], [-1.02, -1.7, -0.5], [-0.71, -0.68, -1.41]]}, {"site": "O13", "mean": -1.84, "tensor": [[-2.27, 0.61, -1.14], [0.8, -1.29, 0.7], [-1.07, 0.57, -1.97]]}, {"site": "O14", "mean": -1.79, "tensor": [[-1.32, -0.15, 0.48], [-0.18, -1.24, 0.67], [0.55, 0.37, -2.81]]}]}, "ground_state": {"method": "r²SCAN", "program": "dft", "energy_above_hull_meV_per_atom": 3, "magnetic_order": "none"}, "run_times": {"this_property": ["HSE06 single point (20 atoms, 12 k-points): 15 s on 16 vCPUs (AMD EPYC).", "HSE06 DFPT permittivity and Born charges with their ground state (20 atoms, 12 k-points, further k-points of its own for the field's response): 76 s on 16 vCPUs (AMD EPYC).", "Together these used 24 vCPU-minutes."]}}